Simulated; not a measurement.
{"formula": "KPdSb2", "space_group": "R3m", "property": "orbital make-up of the electronic states", "method": {"name": "r²SCAN+rVV10, with Löwdin's projections of the states", "program": "our DFT code", "known_error": "In our tests on 61 crystals, our DFT code and VASP agreed within 0.05 eV on a centre and 1 point on a share nine times in ten, but another choice of orbitals often changes a share by 10 to 60% of itself, and typically moves a centre by 0.1 eV, or by 0.3 for an early metal's d and 0.7 for a metal's p."}, "notes": ["Our DFT code projects the states on free atoms' orbitals, made orthogonal by Löwdin's method, and our own script averages over energy, so counts and shares are approximate.", "A shell's centre is the mean energy of the middle 80% of its filled states, over all its element's atoms, and its marks are the means around their 10% and 90% points. Its count includes its share of the bonds, so a formally empty shell has one too.", "Energies are from the Fermi level, and states are counted down to −12 eV, or −17 for K 3p, Sb 5s and Sb 5p. A shell may have gaps between its marks, so its centre is a mean and needn't be a level. Weight in a distant band can pull a mark far out, and the centre too.", "Densities of states are of both spins, and are converged to about 5%, except beside narrow peaks and in dips. Those at the Fermi level are averaged over about 0.1 eV, so beside a steep edge they take in its tail.", "The empty d shell of K isn't projected on, though those of Ca, Sr and Ba are. So the other atoms' figures take in part of that weight, and can read up to about a fifth higher than they would beside one of those three.", "The rest of the states lies in shells that aren't named, such as most elements' outer s, or in no orbital, as between the atoms. Most metals' empty p shells aren't projected on, so their neighbours' counts and shares take in part of that weight.", "These states are calculated without spin–orbit coupling, which would split Sb 5p."], "values": {"filled_shells": {"K 3p": {"electrons_per_atom": 6.0, "centre_eV": -15.2, "lower_mark_eV": -15.3, "upper_mark_eV": -15.1}, "Pd 4d": {"electrons_per_atom": 9.3, "centre_eV": -3.79, "lower_mark_eV": -5.3, "upper_mark_eV": -2.2}, "Sb 5s": {"electrons_per_atom": 1.7, "centre_eV": -9.43, "lower_mark_eV": -11.1, "upper_mark_eV": -4.9}, "Sb 5p": {"electrons_per_atom": 3.5, "centre_eV": -2.88, "lower_mark_eV": -5.6, "upper_mark_eV": -0.6}}, "states_at_the_fermi_level_per_eV_per_atom": 0.27, "mean_states_per_eV_per_atom_in_ranges_from_the_fermi_level": {"−1.5 to 0 eV": 0.37, "−0.3 to 0 eV": 0.3, "0 to 0.3 eV": 0.3, "0 to 1.5 eV": 0.41}, "shares_at_the_fermi_level_percent": {"Sb 5p": 76, "Pd 4d": 9, "Sb 5s": 4, "the rest": 12}, "states_at_the_fermi_level_per_eV_per_atom_of_its_element": {"Pd 4d": 0.094, "Sb 5s": 0.021, "Sb 5p": 0.41}}, "structure": {"cell": {"a": 4.252, "c": 21.926}, "sites": [["K", "3a", 0, 0, 0], ["Pd", "3a", 0, 0, 0.1707], ["Sb", "3a", 0, 0, 0.554], ["Sb", "3a", 0, 0, 0.7854]], "relaxed_in": "r²SCAN+rVV10", "starting_structure": "a calculated one from the Alexandria database"}, "ground_state": {"method": "r²SCAN+rVV10", "program": "our DFT code", "energy_above_hull_meV_per_atom": 51, "magnetic_order": "none"}, "notes_on_the_results": {"notes": ["Within 1.5 eV of the Fermi level the density of states, per eV and atom and averaged over about 0.1 eV, is highest (0.76) at +1.30 eV. Within 1.5 eV of the Fermi level it is lowest (0.18) at +0.75 eV."]}, "run_times": {"this_property": ["Our DFT code, r²SCAN+rVV10 single point with density of states (4 atoms, 10×10×10 k-mesh, 18×18×18 k-mesh for the density of states): 34 s on 16 vCPUs (Intel Xeon)."]}}